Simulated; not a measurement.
{"material": "amorphous Sn₀.₈Lu₀.₂O₁.₉ on 4H-SiC", "family": "amorphous insulators on GaN and silicon carbide", "design": {"channel": "4H-SiC", "host": "Sn", "guest": "Lu", "share": 0.2, "nitrogen": 0}, "what": "band alignment of amorphous Sn₀.₈Lu₀.₂O₁.₉ on 4H-SiC(0001)", "method": "The line-up is the mean of 10 stacks in r²SCAN, and the insulator's edges are the median of 6 vibrating cells in dielectric-dependent PBE0. All were quenched with the learned potential PET-MAD. The channel's edges are HSE06's, with spin–orbit coupling. The code is our DFT code, but for the channel's lattice and spin–orbit shift and the permittivity, which are VASP's. The interfaces are abrupt, with no interlayer. A stack has a gap if r²SCAN gives it over 0.3 eV at its one k-point. The others are averaged in, and the barriers are unsound if they are the majority. The optical permittivity is from r²SCAN in VASP.", "check_against_measurements": {"summary": "Barriers for holes were compared with 18 photoemission values from three groups, mostly of simple oxides on GaN. A change of insulator within one group's values was 0.63 eV off, against 1.03 eV for predicting no change, but among the metal oxides alone it was hardly better than predicting no change. Barriers for electrons failed the same check (1.6 eV off, no better than no change), and oxynitrides, the interface's own dipole and the other properties are unchecked.", "properties": {"barrier for holes": {"bar": "missed, with an error in a change of 0.63 eV, where 0.5 was allowed and predicting no change gives 1.03", "least_change_taken_as_resolved": "0.65 eV"}}, "failed": {"barrier for electrons": "an error in a change of 1.63 eV, against a bar of 0.50 and 1.60 for predicting no change"}}, "known_limit": "Against 12 measured cases on GaN and SiC, ten of this method's conduction edges were within about 0.8 eV, as often high as low. MgO's was about 3 eV too low, and that of an oxide of Al and Ti 1.5 eV too high. So a change in the barrier for electrons between insulators was no better than predicting none.", "caveats": ["By our own rule, a cell is partly crystallised if its cations' strongest Bragg peak is over half a perfect crystal's. Glassy ones have 0.15 to 0.4 of it, and some lie between.", "The hybrid's gaps of these glasses can miss those of real films by about 2 eV either way. Silica's is 9.9 eV against a measured 8.9 (Afanas'ev and Stesmans, 2000), and MgO's barriers on GaN are 2.3 eV for holes and 0.1 for electrons, against a measured 1.2 and 2.8 (Supardan and colleagues, 2019)."], "percent_of_stacks_with_a_gap": 60.0, "channel_gap_ev": 3.137, "values": {"electron_barrier_ev": -1.808, "hole_barrier_ev": 2.004, "insulator_gap_ev": 3.333, "density_g_cm3": 6.795, "optical_permittivity": 3.932}, "standard_errors_of_sampling": {"electron_barrier_ev": 0.148, "hole_barrier_ev": 0.144, "insulator_gap_ev": 0.077, "density_g_cm3": 0.089, "optical_permittivity": 0.055}, "partly_crystallised_but_counted_with_the_rest": {"stacks": "0 of 10", "cells_of_the_glass": "0 of 6"}, "definitions": "The barrier for holes is the channel's valence edge less the insulator's, and that for electrons is the insulator's conduction edge less the channel's. By our own rule, the glass's valence edge passes over one filled level for every 20 anions, which in oxides usually puts it 0.2 to 0.7 eV under the highest, and with nitrogen can put it further. Its conduction edge passes over up to as many empty levels that are spread over fewer than ten atoms.", "run_times": ["r²SCAN and HSE06 on the channel's crystal in our DFT code (8 atoms): 8 s on 16 vCPUs (Intel Xeon).", "melt, quench and vibrations of the glass with PET-MAD, 6 runs (116 atoms): 1,547 to 3,059 s each on 4 vCPUs (AMD EPYC).", "r²SCAN relaxation of the glass in our DFT code, 6 runs (116 atoms): 256 to 1,118 s each on 16 vCPUs (AMD EPYC, Intel Xeon).", "levels of the glass in our DFT code, once with HSE06 and twice with dielectric-dependent PBE0, 6 runs (116 atoms): 497 to 1,240 s each on 16 vCPUs (AMD EPYC, Intel Xeon).", "melt and quench of the insulator on the channel with PET-MAD, 10 runs (267 atoms): 672 to 1,689 s each on 16 vCPUs (AMD EPYC, Intel Xeon).", "r²SCAN relaxation of the stack in our DFT code, 10 runs (363 atoms): 259 to 654 s each on 16 vCPUs (AMD EPYC, Intel Xeon)."]}